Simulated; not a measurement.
{"compound": "In2(C8H15N2)2(Me)4", "formula": "C20H42In2N4", "g_per_mol": 568.2, "ligands_with_charges_guessed_from_their_bond_lengths": {"C8H15N2": "CC(C)(C)N=C1CCC[N-]1, bound by 2 N to 2 metal atoms in the start", "Me": "[CH3-], bound by 1 C in the start"}, "crystal": "This packing is hypothetical. The start is the measured structure of Al2(C8H15N2)2(Me)4 (at 120 K, Wasslen et al., 2010, doi:10.1039/c0dt00267d; COD 7026206), with its Al replaced by In. A real crystal of the compound, if there is one, may pack or join in another way, which would probably make it less volatile. As it's used here, it's in P2_1/c and is made of molecules, with 4 C20H42In2N4 in a primitive cell.", "method": "Plane-wave PAW DFT in VASP 6.6.1, at 520 eV, without spin–orbit coupling. rev-vdW-DF2 relaxed the crystal, with its cell and in its starting symmetry unless a mode at Γ proved clearly unstable, and the free molecule. r²SCAN-D4, r²SCAN+rVV10 and, in all but the dearest crystals, PBE0-D4 are single points on those structures. The compound is taken to stay this crystal and to evaporate whole: melting, other crystal forms, the loss of a ligand and decomposition weren't calculated, so a value doesn't show that it can be sublimed. Each molecule is in a cube that keeps it over 9 Å from its images, with a dipole correction. The crystal's k-mesh is 2×1×1 for its energies, in a primitive cell of 8.1×16.6×18.3 Å, and repeats over at least 10.5 Å for its relaxation. PBE0's exact exchange is cut off at 7 Å in both phases. No other size of molecule was tried in the vapour. Its vibrations weren't calculated, so it has no vapour pressure, and the crystal's stability is untested.", "known_errors": ["In a check against measurements, rev-vdW-DF2 met our marks for enthalpies and temperatures, but missed our mark for changes between like compounds. They're mostly halides, carbonyls, cyclopentadienyls and β-diketonates, with no amide or alkoxide. Some vibrations, single points and gases' shapes were redone after its first scores.", "On 69 measured crystals the enthalpy's mean error was 13% in rev-vdW-DF2, 13% in r²SCAN-D4, 19% in r²SCAN+rVV10 and 11% in PBE0-D4, with biases of +8%, +3%, +17% and +3%. Part of that is the measurements', as two of one compound differ by 13% on average, in the 39 that have several. In rev-vdW-DF2 the change between 92 like pairs was off by 14 kJ/mol (81% of its mean size), with the right sign in 40 of the 53 changes of 10 kJ/mol or more.", "On 29, the kelvins at which a measured pressure is reached were off by 8%, 12%, 8% and 12%, in that order of methods, and the pressures by a mean 1.0, 1.6, 1.0 and 1.7 powers of ten. For the 16 metal-organics, hypothetical packings included, log10 of the calculated pressure over the measured one averaged +1.2, +1.9, +0.1 and +2.4, and 9 M(acac)3's entropies of sublimation were 12 to 20% too high, which r²SCAN+rVV10's high enthalpies offset.", "Hypothetical packings were off by 24% in 25 enthalpies and 15% in 6 temperatures, in rev-vdW-DF2. The worst temperature, ZrBr4's, was off by -44%.", "A second DFT program, our DFT code, repeated 44 early crystals' static energies on the same structures. It differed by a mean 1.5% in r²SCAN+rVV10, but was always lower in rev-vdW-DF2: by 4 to 7% for compounds with carbon, and by up to 18% for halides.", "In small crystals, 680 eV (six tested) or finer grids (five) moved the static energies by 0.6% at most. Another 3 Å on the least vacuum and the mesh's least repeat (eleven) moved them by up to 0.3%, or 2% in SbI3. A larger cell for the vibrations moved six crystals' entropies by up to 1.6%, and their lowest optical modes by up to 7%, but in 39 whose first cell had forces of over 0.04 eV/Å it moved the entropy by up to 6%, and in 17 of those a low mode by 10 to 58%. ", "For a random 30 early molecules of over 35 atoms, a longer search of the gas's shapes, from another seed, gained at most 0.6 kJ/mol (0.3% of the static energy). "], "spin": {"net_unpaired_electrons": "0", "about": "No other spin of the crystal's own molecule was calculated. The monomer's spin was chosen separately."}, "sublimation": [{"change": "In2(C8H15N2)2(Me)4, crystal → In2(C8H15N2)2(Me)4, gas", "static_energy_kJ_per_mol": {"rev-vdW-DF2": 141.5, "r²SCAN-D4": 126.8, "r²SCAN+rVV10": 147.8, "PBE0-D4": 121.9, "range": "25.9 kJ/mol, 19% of their mean size"}, "enthalpy_at_298_K_kJ_per_mol_guessed_as_2RT_less": {"rev-vdW-DF2": 136.5, "r²SCAN-D4": 121.8, "r²SCAN+rVV10": 142.9, "PBE0-D4": 117.0, "range": "25.9 kJ/mol, 20% of their mean size"}}, {"change": "1/2 In2(C8H15N2)2(Me)4, crystal → InC10H21N2 (the monomer), gas", "static_energy_kJ_per_mol": {"rev-vdW-DF2": 106.7, "r²SCAN-D4": 102.5, "r²SCAN+rVV10": 116.1, "PBE0-D4": 100.2, "range": "15.9 kJ/mol, 15% of their mean size"}, "enthalpy_at_298_K_kJ_per_mol_guessed_as_2RT_less": {"rev-vdW-DF2": 101.7, "r²SCAN-D4": 97.5, "r²SCAN+rVV10": 111.2, "PBE0-D4": 95.2, "range": "16.0 kJ/mol, 16% of their mean size"}}], "parts_of_the_first_static_energy_kJ_per_mol": {"parting_the_rigid_molecules_in_rev-vdW-DF2": 149.6, "their_relaxing_in_the_gas_in_rev-vdW-DF2": -8.2, "the_D4_term_of_r²SCAN-D4": 90.9, "the_D4_term_of_PBE0-D4": 144.7}, "in_rev-vdW-DF2": {"mean_bonds_Å": {"relaxed_crystal": {"In–N": 2.229, "In–C": 2.19}, "gas": {"In–N": 2.241, "In–C": 2.186}}, "crystal": {"density_g_per_cm3": 1.578, "short_contacts_between_molecules_Å": {"C···H": 2.68, "H···H": 2.17, "N···H": 2.82}, "space_group": "P2_1/c", "hall_symbol": "-P 2ybc", "cell_Å_and_degrees": [8.112, 18.308, 16.6, 90.0, 104.053, 90.0], "fractional_sites": "In 0.4927 0.2645 0.0711; In 0.1087 0.1638 0.1087; N 0.5200 0.2142 0.1934; N 0.1693 0.2699 0.1728; N 0.2608 0.3324 0.0690; N 0.3645 0.1083 0.1507; C 0.4834 0.1448 0.2058; C 0.2012 0.3319 0.1374; C 0.3226 0.4658 0.0459; C 0.0365 0.4074 0.9808; C 0.2920 0.3732 0.9338; C 0.2308 0.0051 0.0668; C 0.5400 0.0026 0.1297; C 0.3308 0.9867 0.2195; C 0.5827 0.1190 0.2915; C 0.1779 0.3977 0.1906; C 0.6214 0.2482 0.2690; C 0.1430 0.2827 0.2559; C 0.6965 0.1843 0.3267; C 0.1032 0.3648 0.2591; C 0.2290 0.3952 0.0105; C 0.3682 0.0271 0.1443; C 0.4675 0.1803 0.9763; C 0.7057 0.3421 0.0934; C 0.9554 0.1110 0.1848; C 0.0102 0.1816 0.9755; H 0.2710 0.4904 0.0948; H 0.4587 0.4546 0.0714; H 0.3112 0.5067 0.9961; H 0.9747 0.3557 0.9567; H 0.0082 0.4484 0.9306; H 0.9794 0.4261 0.0307; H 0.2335 0.3215 0.9073; H 0.4314 0.3671 0.9490; H 0.2581 0.4160 0.8858; H 0.2484 0.0349 0.0117; H 0.1017 0.0162 0.0744; H 0.2382 0.9461 0.0552; H 0.5605 0.0285 0.0730; H 0.5416 0.9429 0.1215; H 0.6477 0.0176 0.1813; H 0.2111 0.0064 0.2322; H 0.4328 0.9933 0.2763; H 0.3170 0.9277 0.2060; H 0.6567 0.0693 0.2881; H 0.4917 0.1054 0.3288; H 0.3044 0.4222 0.2158; H 0.0966 0.4405 0.1550; H 0.5396 0.2838 0.2969; H 0.7204 0.2837 0.2545; H 0.2594 0.2679 0.3036; H 0.0398 0.2477 0.2668; H 0.6989 0.1956 0.3921; H 0.8280 0.1739 0.3231; H 0.1580 0.3888 0.3205; H 0.9649 0.3735 0.2446; H 0.3402 0.1558 0.9612; H 0.5618 0.1375 0.0008; H 0.4949 0.2033 0.9197; H 0.6968 0.3824 0.1413; H 0.7080 0.3713 0.0358; H 0.8264 0.3120 0.1134; H 0.0240 0.1100 0.2508; H 0.9242 0.0544 0.1639; H 0.8352 0.1411 0.1784; H 0.0772 0.2270 0.9542; H 0.8741 0.1950 0.9641; H 0.0235 0.1319 0.9402"}, "gas": {"In2(C8H15N2)2(Me)4": {"search": "The learned potential OrbMol-v2 relaxed 24 shaken starts, with any groups turned, and no other isomer tried. DFT relaxed the shape that it has in the crystal's start, and the potential's lowest. They ended within 0.3 kJ/mol.", "ligand_atoms_at_bonding_distance": "In has 2 C and 2 N (×2)", "dipole_D": 2.69, "structure_Å": "In -1.679 0.694 0.713; In 1.182 -0.762 -1.353; N 0.343 1.545 1.010; N 1.044 -1.354 0.777; N -1.275 -1.522 0.971; N 1.099 1.498 -1.196; C 1.132 2.005 0.035; C -0.046 -1.856 1.363; C -2.839 -2.494 2.719; C -2.174 -3.809 0.648; C -3.637 -1.825 0.459; C 3.077 2.527 -2.412; C 1.174 1.485 -3.631; C 0.781 3.617 -2.442; C 2.108 3.048 0.600; C 0.357 -2.708 2.575; C 0.779 2.056 2.312; C 2.238 -1.640 1.575; C 1.520 3.358 1.978; C 1.864 -2.891 2.381; C -2.443 -2.410 1.232; C 1.555 2.287 -2.375; C -2.410 1.289 -1.250; C -2.629 1.253 2.612; C 3.308 -1.159 -1.738; C -0.459 -1.684 -2.445; H -2.095 -3.024 3.327; H -2.974 -1.486 3.138; H -3.794 -3.035 2.820; H -1.954 -3.729 -0.428; H -3.061 -4.451 0.775; H -1.326 -4.313 1.132; H -3.387 -1.695 -0.605; H -3.949 -0.851 0.871; H -4.502 -2.502 0.534; H 3.360 2.976 -3.378; H 3.618 1.575 -2.308; H 3.419 3.207 -1.621; H 1.750 0.548 -3.703; H 1.395 2.073 -4.535; H 0.101 1.242 -3.628; H -0.301 3.418 -2.477; H 1.062 4.175 -3.350; H 0.980 4.265 -1.577; H 2.230 3.932 -0.035; H 3.101 2.566 0.679; H 0.132 -2.120 3.485; H -0.193 -3.651 2.659; H 1.462 1.329 2.798; H -0.078 2.199 2.984; H 2.458 -0.788 2.252; H 3.117 -1.780 0.930; H 2.276 3.634 2.727; H 0.794 4.184 1.900; H 2.421 -2.986 3.323; H 2.057 -3.791 1.773; H -1.755 0.920 -2.048; H -2.435 2.388 -1.290; H -3.429 0.909 -1.409; H -2.599 2.346 2.738; H -2.110 0.790 3.465; H -3.682 0.939 2.634; H 3.949 -0.536 -1.097; H 3.563 -0.955 -2.788; H 3.533 -2.218 -1.535; H -1.430 -1.360 -2.055; H -0.378 -2.776 -2.334; H -0.393 -1.436 -3.514"}, "InC10H21N2 (the monomer)": {"search": "The learned potential OrbMol-v2 relaxed 40 shaken starts, with its groups turned and its ligands swung about the metal. DFT relaxed the shape that it has in the crystal's start, and the potential's lowest. They ended within 0.3 kJ/mol.", "net_unpaired_electrons": 0, "ligand_atoms_at_bonding_distance": "In has 2 C and 2 N", "dipole_D": 1.78, "structure_Å": "In 1.257 -0.463 -0.137; N -0.665 0.724 -0.241; N -0.507 -1.044 1.155; C -1.248 -0.041 0.674; C 1.365 -1.804 -1.839; C 2.697 0.625 1.065; C -0.169 2.416 -1.864; C -2.329 1.164 -2.016; C -1.954 2.857 -0.175; C -2.602 0.026 1.364; C -1.182 -1.711 2.259; C -2.668 -1.345 2.060; C -1.298 1.771 -1.046; H 1.767 -1.281 -2.717; H 0.351 -2.161 -2.066; H 2.010 -2.666 -1.621; H 2.152 1.219 1.811; H 3.298 1.298 0.437; H 3.375 -0.068 1.582; H 0.322 1.662 -2.499; H 0.588 2.853 -1.193; H -0.559 3.213 -2.515; H -1.851 0.398 -2.645; H -2.754 1.940 -2.673; H -3.160 0.689 -1.473; H -1.228 3.246 0.556; H -2.826 2.474 0.373; H -2.298 3.695 -0.802; H -3.437 0.214 0.676; H -2.586 0.853 2.096; H -0.810 -1.338 3.237; H -1.006 -2.798 2.238; H -3.241 -1.330 2.998; H -3.137 -2.079 1.384"}}}, "doubts": ["In is larger than Al, and has few and small ligands here, so the real compound may well form bridges, and be far less volatile."], "run_times": ["r²SCAN single point on a molecule, to choose its spin, in VASP (68 atoms): 70 s on 32 vCPUs (AMD EPYC).", "rev-vdW-DF2 relaxation of a crystal and its cell in VASP (272 atoms): 2,782 s on 32 vCPUs (AMD EPYC).", "single points on a crystal, up to r²SCAN+rVV10, in VASP (272 atoms): 814 s on 32 vCPUs (AMD EPYC).", "single points on a crystal, up to PBE0, in VASP (272 atoms): 2,962 s on 32 vCPUs (AMD EPYC).", "rev-vdW-DF2 single point on a molecule in its crystal's shape, in VASP (68 atoms): 121 s on 32 vCPUs (AMD EPYC).", "a search of a molecule's shapes, with the learned potential OrbMol-v2, 3 runs (34 to 68 atoms): 157 to 256 s each on 8 vCPUs (AMD EPYC).", "rev-vdW-DF2 relaxation of a molecule in VASP, 2 runs (68 atoms): 597 to 675 s each on 32 vCPUs (Intel Xeon).", "single points on a molecule, up to r²SCAN+rVV10, in VASP (68 atoms): 319 s on 32 vCPUs (Intel Xeon).", "single points on a molecule, up to PBE0, in VASP (68 atoms): 516 s on 32 vCPUs (AMD EPYC).", "r²SCAN single point on a molecule, to choose its spin, in VASP (34 atoms): 63 s on 16 vCPUs (Intel Xeon).", "rev-vdW-DF2 relaxation of a molecule in VASP, 2 runs (34 atoms): 443 to 1,258 s each on 16 vCPUs (AMD EPYC, Intel Xeon).", "single points on a molecule, up to r²SCAN+rVV10, in VASP (34 atoms): 308 s on 16 vCPUs (Intel Xeon).", "single points on a molecule, up to PBE0, in VASP (34 atoms): 124 s on 16 vCPUs (Intel Xeon)."]}